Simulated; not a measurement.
{"title": "On amorphous AlF₃, HCl hands one Cl to one Al atom, and leaves with one of the surface's halogen atoms", "sort": "barrier of a ligand exchange", "process": "A model of a step in thermal atomic layer etching. Materials and reagents are varied systematically, so this pair needn't be a known or workable etch.", "equation": "F* + HCl → Cl* + HF", "notation": "A star marks what is bound to the surface. Each gas is the one written molecule, though some would condense or form dimers, as those of Al and Ga do strongly.", "surface": "amorphous AlF₃. The reacting atom is one of the top Al atoms, chosen for its low coordination. It starts with 5 F as neighbours, of which 1 F is terminal. Only paths that hand the ligand to that atom were searched.", "series": [{"series": "On fluorides and fluorinated surfaces, HCl hands one Cl to a metal atom, and leaves with one of the surface's halogen atoms", "what_changes": "the surface", "here": "amorphous AlF₃"}, {"series": "On surfaces of AlF₃, HCl hands one Cl to a metal atom, and leaves with one of the surface's halogen atoms", "what_changes": "the face or the site", "here": "amorphous AlF₃"}, {"series": "On amorphous AlF₃, a reagent hands one Cl to one Al atom, and leaves with one of the surface's halogen atoms", "what_changes": "the reagent", "here": "HCl"}, {"series": "On amorphous AlF₃, HL hands one L to one Al atom, and leaves with one of the surface's halogen atoms", "what_changes": "the ligand L", "here": "Cl"}], "method": {"slab": "The slab is the lowest of 16 melts that were quenched within about 25 ps by the learned potential PET-MAD with D3(BJ). Both its sides were relaxed in r²SCAN+rVV10 before its lowest atoms were held. For this record DFT relaxed all but the 46 held atoms of the slab's 104 (Al₂₆F₇₈), in a periodic cell of 11.80 by 11.80 Å at 90° (1.39 nm²) that is 25 Å high.", "dft": "Plane-wave PAW DFT, with a cutoff of 570 eV (around which the plane waves fade out), the Γ point alone, Gaussian smearing of 0.02 eV and a dipole correction. Each gas is one molecule in a box, at the same cutoff. Structures were converged on r²SCAN+rVV10's own forces, to 0.03 eV/Å unless a doubt says otherwise, by our optimiser, in which a learned potential only chooses the next point. Each energy is then a single point with a search for lower electronic states, magnetic ones included. The values in HSE06-D3(BJ), rev-vdW-DF2, RPBE and ωB97M-V are such single points on r²SCAN+rVV10's structures, and not those methods' own minima or saddles. RPBE has no dispersion term, so can put a state that dispersion binds, as it does a large adsorbed molecule, far too high.", "search": "Paths were searched with the potential PET-MAD (PET-MAD-S 1.6, learned from r²SCAN without spin), with D3(BJ) added. From 15 choices of reacting atoms it relaxed 251 poses with the bonds half made, tried to climb from 32 of them to saddles, and drove the bonds from 20 other starts, and found 27 paths, repeats included. The choices were of these sorts: H goes to a terminal F of the same Al atom; H goes to a bridging F of the same Al atom; H goes to a bridging F that isn't bonded to that Al atom. 3 of the lowest paths were then tried in DFT. The record gives one that runs downhill from the gas if there is one, and otherwise the lowest, preferring those without side reactions. Each saddle has a negative curvature in DFT, and was followed down on both sides. A lower path, or another reaction altogether, may exist. Any barrier between the gas and the path's start wasn't searched for in DFT. Where a path's products lie above its saddle, it was ranked mostly by their energy in the potential. The potential also searched for deeper bound states, from about 30 starts in which the ligand had already passed. By the potential, none was deep enough for its rise to the products to exceed the path's largest.", "zero_point_terms": "They are harmonic, from the vibrations of 8 atoms at and around the reacting bonds, with all the others held.", "warnings": "The optimiser's points go through the program's interface for dynamics, which can warn of a trajectory's energy whenever the search jumps to an unrelated structure. A real change of electronic state at a given structure shows against its single point, and is then listed as a doubt."}, "known_errors": ["This sort missed our check against the temperatures at which chlorosilanes begin to exchange Cl for F on fluoride powders, which tests only an order. Over 14 cases, the path's highest point over the free reagent in r²SCAN+rVV10 put 16 of 22 like pairs (73%) in the measured order, where the mark was 75% and chance gives 50%. No other reagent or sort of surface was tested. Si(CH₃)₄, which doesn't react, lay above SiCl₄ on 5 of the 5 fluorides that have both values, where the mark was 5 of 6. No single step's measured barrier was found.", "A search with twice the effort and another seed led DFT to a highest saddle or a product over 0.1 eV lower in 8 of 28 repeated cases (by up to 1.19 eV), and to another sort of outcome in 3. On bare oxides alone, it found a lower one in 4 of 7. A finer k-mesh changed 14 cases' energies by 0.003 eV on average (0.4% of their mean size), and by at most 0.01.", "Molecules and crystals passed our check of the changes between like cases, against measured or tabulated enthalpies, which include the vibrations that these energies lack. r²SCAN+rVV10's mean errors, with their shares of the enthalpies' mean size, were 0.17 eV (5%) for 19 sublimations of halides, 0.10 eV (9%) for 13 gaseous dimers and adducts, 0.31 eV (33%) for 9 gas reactions that each exchange two to four F for Cl (half of it from InF₃ alone) and 0.33 eV (35%) for 4 reactions that form gaseous acetylacetonates. In the first two groups its values mostly lie above the enthalpies. On r²SCAN+rVV10's structures the four shares were 4, 8, 50 and 52% in HSE06-D3(BJ); 11, 10, 39 and 46% in rev-vdW-DF2; 43, 42, 41 and 53% in RPBE; 4, 5, 35 and 24% in ωB97M-V.", "Energies are electronic ones, extrapolated to no smearing, with no zero-point, thermal or entropy terms and no spin–orbit coupling. They hold for this slab and coverage, and the slab's size wasn't varied for this case."], "doubts": ["An amorphous surface has many unlike sites, and this is one site of one small model.", "Some of these results are doubtful; see the notes after them."], "reacting_bonds": {"site_and_mechanism": "H goes to a terminal F of the same Al atom", "bonds_to_form": ["Cl106–Al17", "H105–F99"], "bonds_to_break": ["H105–Cl106"], "bonds_free_to_break_or_stay": ["F99–Al17"]}, "outcome": "One saddle was found on the path. The step's largest rise is from the adsorbed complex to the products apart.", "values": [{"quantity": "barrier", "definition": "The energy of the saddle less that of the adsorbed complex. The path itself starts 0.48 eV above the latter, and no barrier between those two was calculated.", "eV": {"r²SCAN+rVV10": 0.95, "HSE06-D3(BJ)": 0.96, "rev-vdW-DF2": 0.89, "RPBE": 0.76, "ωB97M-V": 1.03}, "agreement": "The slab's 4 methods with dispersion span 0.14 eV, or 15% of r²SCAN+rVV10's value.", "zero_point_term_to_add_eV": {"r²SCAN+rVV10": -0.06}}, {"quantity": "saddle's energy from the gas", "definition": "The energy of the saddle less that of the reactants apart. It's negative where the saddle lies below the gas's level.", "eV": {"r²SCAN+rVV10": 0.11, "HSE06-D3(BJ)": 0.22, "rev-vdW-DF2": 0.19, "RPBE": 0.53, "ωB97M-V": 0.27}, "agreement": "The slab's 4 methods with dispersion agree on the sign, and span 0.16 eV, or 145% of r²SCAN+rVV10's value. RPBE, without dispersion, has the same sign as r²SCAN+rVV10.", "zero_point_term_to_add_eV": {"r²SCAN+rVV10": 0.01}}, {"quantity": "reverse barrier", "definition": "The energy of the saddle less that of the path's end.", "eV": {"r²SCAN+rVV10": 0.07, "HSE06-D3(BJ)": 0.12, "rev-vdW-DF2": 0.05, "RPBE": 0.08, "ωB97M-V": 0.16}, "agreement": "The slab's 4 methods with dispersion span 0.11 eV.", "zero_point_term_to_add_eV": {"r²SCAN+rVV10": -0.09}}, {"quantity": "largest rise", "definition": "Each method's own largest rise from one state to a later one, between the reactants and the products, among the states that it calculated. In r²SCAN+rVV10 it's from the adsorbed complex to the products apart.", "eV": {"r²SCAN+rVV10": 1.17, "HSE06-D3(BJ)": 0.98, "rev-vdW-DF2": 1.03, "RPBE": 0.76, "ωB97M-V": 1.06}, "agreement": "The slab's 4 methods with dispersion span 0.19 eV, or 16% of r²SCAN+rVV10's value.", "zero_point_term_to_add_eV": {"r²SCAN+rVV10": -0.03}}, {"quantity": "adsorption energy", "definition": "The energy of the adsorbed complex less that of the reactants apart. It's negative where the gas binds, before it reacts. Only places near the reacting sites were searched.", "eV": {"r²SCAN+rVV10": -0.84, "HSE06-D3(BJ)": -0.74, "rev-vdW-DF2": -0.7, "RPBE": -0.22, "ωB97M-V": -0.76}, "agreement": "The slab's 4 methods with dispersion agree on the sign, and span 0.14 eV, or 17% of r²SCAN+rVV10's value. RPBE, without dispersion, has the same sign as r²SCAN+rVV10.", "zero_point_term_to_add_eV": {"r²SCAN+rVV10": 0.07}}, {"quantity": "reaction energy", "definition": "The energy of the products apart less that of the reactants apart. It's negative where the step releases energy. The surface after was relaxed from this path's end, and may not be in its lowest form.", "eV": {"r²SCAN+rVV10": 0.33, "HSE06-D3(BJ)": 0.23, "rev-vdW-DF2": 0.33, "RPBE": 0.33, "ωB97M-V": 0.3}, "agreement": "The slab's 4 methods with dispersion agree on the sign, and span 0.10 eV, or 30% of r²SCAN+rVV10's value. RPBE, without dispersion, has the same sign as r²SCAN+rVV10.", "zero_point_term_to_add_eV": {"r²SCAN+rVV10": 0.04}}, {"quantity": "reaction energy before anything leaves", "definition": "The energy of the path's end less that of the reactants apart.", "eV": {"r²SCAN+rVV10": 0.05, "HSE06-D3(BJ)": 0.1, "rev-vdW-DF2": 0.14, "RPBE": 0.45, "ωB97M-V": 0.11}, "agreement": "The slab's 4 methods with dispersion agree on the sign, and span 0.09 eV. RPBE, without dispersion, has the same sign as r²SCAN+rVV10.", "zero_point_term_to_add_eV": {"r²SCAN+rVV10": 0.09}}, {"quantity": "desorption energy of what leaves", "definition": "The energy of the products apart less that of the path's end. It includes the surface's relaxation afterwards, and no barrier to it was searched for.", "eV": {"r²SCAN+rVV10": 0.28, "HSE06-D3(BJ)": 0.13, "rev-vdW-DF2": 0.19, "RPBE": -0.13, "ωB97M-V": 0.18}, "agreement": "The slab's 4 methods with dispersion agree on the sign, and span 0.15 eV, or 54% of r²SCAN+rVV10's value. RPBE, without dispersion, has the opposite sign to r²SCAN+rVV10.", "zero_point_term_to_add_eV": {"r²SCAN+rVV10": -0.06}}], "rate_constants": {"about": "log₁₀ of rates in s⁻¹ over one saddle at one site, by harmonic transition-state theory. Each takes its method's energies, and r²SCAN+rVV10's quantum vibrations of the atoms that the zero-point terms cover, with those under 50 cm⁻¹ raised to that. The spread is that of the methods with dispersion. It isn't the whole error, since tunnelling, other paths, anharmonic motion and the other atoms' entropy are left out. None is given where a barrier is too low for the theory, or from a molecule that the method binds by under 3kT. They haven't been checked against measurements, and aren't rates of growth or etching.", "tables": [{"of": "From the gas over the saddle. It's for a free site and an ideal gas at 1 Torr, and holds while adsorbed molecules mostly desorb again. None is given where they would mostly fill the site. The products lie above this saddle, so the whole step can be far slower.", "rates": [{"celsius": 150, "log10_per_second": {"r²SCAN+rVV10": 1.1, "HSE06-D3(BJ)": -0.1, "rev-vdW-DF2": 0.3, "RPBE": -3.9, "ωB97M-V": -0.7}, "spread_in_decades": 1.8}, {"celsius": 250, "log10_per_second": {"r²SCAN+rVV10": 1.4, "HSE06-D3(BJ)": 0.4, "rev-vdW-DF2": 0.7, "RPBE": -2.6, "ωB97M-V": -0.1}, "spread_in_decades": 1.5}, {"celsius": 350, "log10_per_second": {"r²SCAN+rVV10": 1.6, "HSE06-D3(BJ)": 0.7, "rev-vdW-DF2": 1.0, "RPBE": -1.8, "ωB97M-V": 0.3}, "spread_in_decades": 1.3}]}, {"of": "From the adsorbed complex over the saddle. The molecule can desorb instead, so this doesn't rank gases by how readily they react. The products lie above this saddle, so the whole step can be far slower.", "rates": [{"celsius": 150, "log10_per_second": {"r²SCAN+rVV10": 2.1, "HSE06-D3(BJ)": 2.0, "rev-vdW-DF2": 2.9, "RPBE": 4.5, "ωB97M-V": 1.2}, "spread_in_decades": 1.7}, {"celsius": 250, "log10_per_second": {"r²SCAN+rVV10": 4.2, "HSE06-D3(BJ)": 4.1, "rev-vdW-DF2": 4.8, "RPBE": 6.1, "ωB97M-V": 3.5}, "spread_in_decades": 1.3}, {"celsius": 350, "log10_per_second": {"r²SCAN+rVV10": 5.6, "HSE06-D3(BJ)": 5.5, "rev-vdW-DF2": 6.1, "RPBE": null, "ωB97M-V": 5.0}, "spread_in_decades": 1.1}]}, {"of": "Backwards from the path's end over the saddle. The molecule can desorb instead, so this doesn't rank gases by how readily they react.", "rates": [{"celsius": 150, "log10_per_second": {"r²SCAN+rVV10": null, "HSE06-D3(BJ)": null, "rev-vdW-DF2": null, "RPBE": null, "ωB97M-V": 11.7}}]}]}, "states": {"about": "All of these are r²SCAN+rVV10's, unless a key names another method. An atom's number is its place in the cell, and a bonded neighbour is any atom within about 1.3 times the sum of the covalent radii, which at a saddle can be a mere contact. Energies count from the surface before the step, with any arriving gas far away. An imaginary wavenumber is from DFT's curvature along a direction that the optimiser's model gave, so its size is a lower limit. Stiff vibrations are the harmonic ones above 1300 cm⁻¹, of the atoms around the reacting bonds alone. A slab's gap and edges are those of the whole thin slab at its k-points, surface states and underside included, so they aren't the material's own. Where a molecule has no bound empty level, its LUMO is a state of its box. The dipole is the whole cell's, and is positive where its positive end is on top.", "in_order": [{"state": "the surface before the step", "is": "a minimum", "lengths_Å": {"F99–Al17": 1.64}, "bonded_neighbours_Å": {"Al17": "F99 1.64, F79 1.80, F37 1.80, F102 1.83, F95 1.86", "F99": "Al17 1.64"}, "bader_charges_e": {"Al17": 2.64, "F99": -0.86}, "gap_eV": {"r²SCAN+rVV10": 6.56, "HSE06-D3(BJ)": 7.94}, "band_edges_from_the_vacuum_eV": {"r²SCAN+rVV10": {"highest_filled": -9.36, "lowest_empty": -2.8}, "HSE06-D3(BJ)": {"highest_filled": -10.57, "lowest_empty": -2.63}}, "dipole_e_Å": 0.62}, {"state": "the arriving gas", "is": "a molecule of HCl", "lengths_Å": {"H105–Cl106": 1.28}, "stiff_vibrations_per_cm": [2969], "bonded_neighbours_Å": {"H105": "Cl106 1.28", "Cl106": "H105 1.28"}, "bader_charges_e": {"H105": 0.29, "Cl106": -0.29}, "homo_lumo_gap_eV": {"r²SCAN+rVV10": 7.77, "HSE06-D3(BJ)": 8.29}}, {"state": "the adsorbed complex", "is": "a minimum off the path, the lowest that was found with the gas whole, which may lie at another site", "energy_eV": -0.84, "lengths_Å": {"H105–Cl106": 1.33, "Cl106–Al19": 2.48, "H105–F31": 1.7}, "stiff_vibrations_per_cm": [2381], "bonded_neighbours_Å": {"Al19": "F40 1.77, F58 1.77, F71 1.78, F27 1.79, F74 1.82, Cl106 2.48", "F31": "Al16 1.69", "H105": "Cl106 1.33", "Cl106": "H105 1.33, Al19 2.48"}, "bader_charges_e": {"Al19": 2.64, "F31": -0.85, "H105": 0.44, "Cl106": -0.41, "sum over the atoms from the gas": 0.03}, "gap_eV": {"r²SCAN+rVV10": 6.59, "HSE06-D3(BJ)": 7.97}, "dipole_e_Å": 1.03, "other_bonds_since_the_reactants": "Al19–Cl106 formed"}, {"state": "the path's start", "is": "a minimum", "energy_eV": -0.36, "lengths_Å": {"Cl106–Al17": 3.82, "H105–F99": 1.91, "H105–Cl106": 1.29, "F99–Al17": 1.65}}, {"state": "the saddle", "is": "a saddle", "energy_eV": 0.11, "lengths_Å": {"Cl106–Al17": 2.42, "H105–F99": 1.21, "H105–Cl106": 1.5, "F99–Al17": 1.8}, "angles_deg": {"H105–Cl106–Al17": 59, "F99–Al17–Cl106": 73, "Cl106–H105–F99": 141, "Al17–F99–H105": 86}, "imaginary_wavenumber_per_cm": 311, "stiff_vibrations_per_cm": [1469], "bonded_neighbours_Å": {"Al17": "F37 1.79, F79 1.79, F99 1.80, F102 1.88, F95 1.91, Cl106 2.42", "F99": "H105 1.21, Al17 1.80", "H105": "F99 1.21, Cl106 1.50", "Cl106": "H105 1.50, Al17 2.42"}, "bader_charges_e": {"Al17": 2.63, "F99": -0.79, "H105": 0.56, "Cl106": -0.62}, "gap_eV": {"r²SCAN+rVV10": 6.38, "HSE06-D3(BJ)": 7.27}, "dipole_e_Å": 0.93}, {"state": "the path's end", "is": "a minimum", "energy_eV": 0.05, "lengths_Å": {"Cl106–Al17": 2.23, "H105–F99": 0.98, "H105–Cl106": 1.9, "F99–Al17": 1.98}, "stiff_vibrations_per_cm": [2923], "bonded_neighbours_Å": {"Al17": "F37 1.80, F79 1.80, F102 1.86, F95 1.94, F99 1.98, Cl106 2.23", "F99": "H105 0.98, Al17 1.98", "H105": "F99 0.98", "Cl106": "Al17 2.23"}, "bader_charges_e": {"Al17": 2.63, "F99": -0.78, "H105": 0.71, "Cl106": -0.76}, "gap_eV": {"r²SCAN+rVV10": 6.11, "HSE06-D3(BJ)": 6.97}, "dipole_e_Å": 1.06}, {"state": "the surface after the step", "is": "a minimum", "lengths_Å": {"Cl106–Al17": 2.08}, "bonded_neighbours_Å": {"Al17": "F79 1.80, F37 1.81, F102 1.84, F95 1.86, Cl106 2.08", "Cl106": "Al17 2.08"}, "bader_charges_e": {"Al17": 2.61, "Cl106": -0.81}, "gap_eV": {"r²SCAN+rVV10": 5.68, "HSE06-D3(BJ)": 6.56}, "band_edges_from_the_vacuum_eV": {"r²SCAN+rVV10": {"highest_filled": -8.45, "lowest_empty": -2.77}, "HSE06-D3(BJ)": {"highest_filled": -9.15, "lowest_empty": -2.6}}, "dipole_e_Å": 0.65}, {"state": "the leaving gas", "is": "a molecule of HF", "lengths_Å": {"H105–F99": 0.92}, "stiff_vibrations_per_cm": [4093], "bonded_neighbours_Å": {"F99": "H105 0.92", "H105": "F99 0.92"}, "bader_charges_e": {"F99": -0.72, "H105": 0.72}, "homo_lumo_gap_eV": {"r²SCAN+rVV10": 9.74, "HSE06-D3(BJ)": 10.74}}]}, "structures": {"about": "Positions in Å of the reacting groups and the atoms that hold them, with the vacuum along +z. The minima and saddles are r²SCAN+rVV10's. The slab is periodic in its plane, so two bonded atoms may be printed a cell apart.", "the path's start": "Al17 8.90 16.92 14.97; F37 7.11 16.93 14.75; F79 10.68 17.06 14.83; F95 8.91 18.76 14.84; F99 8.87 16.25 16.48; F102 8.96 15.69 13.64; H105 8.21 14.46 16.41; Cl106 7.65 13.42 15.87", "the saddle": "Al17 8.91 16.89 15.08; F37 7.14 16.92 14.80; F79 10.69 17.02 14.87; F95 8.94 18.77 14.77; F99 8.85 17.34 16.81; F102 8.97 15.78 13.56; H105 8.84 16.15 17.04; Cl106 8.89 14.83 16.34", "the path's end": "Al17 8.91 16.84 15.08; F37 7.14 16.95 14.82; F79 10.69 17.04 14.88; F95 8.94 18.76 14.77; F99 8.85 17.63 16.90; F102 8.96 15.78 13.55; H105 8.86 16.72 17.28; Cl106 8.90 15.04 16.39"}, "notes_on_the_results": {"doubts": ["The path's start lies 0.48 eV above the adsorbed complex. No path up to it was converged, so a higher saddle may lie there.", "In the adsorbed complex, from which the barrier counts, the gas is bonded to Al19 and not to the reacting site. It binds there by 0.84 eV in r²SCAN+rVV10, so much of that value may be its release, and not the reaction's own barrier."]}, "run_times": ["search for a molecule's low forms with the learned potential OrbMol-v2, 2 runs (2 atoms): 9 to 16 s each on 8 vCPUs (AMD EPYC).", "search for the step's paths with the learned potential PET-MAD and D3(BJ) (106 atoms): 2,905 s on 16 vCPUs (AMD EPYC).", "r²SCAN+rVV10 relaxation, with the learned potential PET-MAD choosing the steps, 9 runs (104 to 106 atoms): 42 to 113 s each on 16 vCPUs (AMD EPYC, Intel Xeon).", "r²SCAN+rVV10 single point, with a search for lower electronic states, 12 runs (104 to 106 atoms): 41 to 132 s each on 16 vCPUs (AMD EPYC, Intel Xeon).", "r²SCAN+rVV10 relaxation of a molecule in the DFT code, with the learned potential PET-MAD choosing the steps, 3 runs (2 atoms): 9 to 22 s each on 8 vCPUs (AMD EPYC).", "r²SCAN+rVV10 single point of a molecule in the DFT code, with a search for lower electronic states, 5 runs (2 atoms): 14 to 37 s each on 8 vCPUs (AMD EPYC).", "r²SCAN+rVV10 search for saddles and their ends in the DFT code, with the learned potential PET-MAD choosing the steps (106 atoms): 369 s on 16 vCPUs (AMD EPYC).", "rev-vdW-DF2 single point of a molecule in the DFT code, with a search for lower electronic states, 4 runs (2 atoms): 14 to 21 s each on 8 vCPUs (AMD EPYC).", "RPBE single point of a molecule in the DFT code, with a search for lower electronic states, 4 runs (2 atoms): 8 to 9 s each on 8 vCPUs (AMD EPYC).", "HSE06-D3(BJ) single point of a molecule in the DFT code, with a search for lower electronic states, 4 runs (2 atoms): 13 to 19 s each on 8 vCPUs (AMD EPYC).", "ωB97M-V single point of a molecule in the DFT code, with a search for lower electronic states, 4 runs (2 atoms): 36 to 66 s each on 8 vCPUs (AMD EPYC).", "rev-vdW-DF2 single point, with a search for lower electronic states, 3 runs (104 atoms): 28 to 44 s each on 16 vCPUs (AMD EPYC).", "RPBE single point, with a search for lower electronic states, 3 runs (104 atoms): 20 to 60 s each on 16 vCPUs (AMD EPYC, Intel Xeon).", "HSE06-D3(BJ) single point, with a search for lower electronic states, 3 runs (104 atoms): 11 to 12 s each on one H200.", "ωB97M-V single point, with a search for lower electronic states, 3 runs (104 atoms): 19 to 33 s each on one H200.", "rev-vdW-DF2 single points on 4 structures in the DFT code, with a search for lower electronic states (106 atoms): 145 s on 16 vCPUs (AMD EPYC).", "RPBE single points on 4 structures in the DFT code, with a search for lower electronic states (106 atoms): 84 s on 16 vCPUs (AMD EPYC).", "HSE06-D3(BJ) single points on 4 structures in the DFT code, with a search for lower electronic states (106 atoms): 44 s on one H200.", "ωB97M-V single points on 4 structures in the DFT code, with a search for lower electronic states (106 atoms): 89 s on one H200.", "r²SCAN+rVV10 force constants by finite differences in the DFT code, 5 runs (104 to 106 atoms): 246 to 403 s each on 16 vCPUs (AMD EPYC).", "r²SCAN+rVV10 force constants by finite differences in the DFT code, 2 runs (2 atoms): 25 to 41 s each on 8 vCPUs (AMD EPYC).", "search for bound states with the learned potential PET-MAD and D3(BJ) (106 atoms): 253 s on 16 vCPUs (Intel Xeon).", "search for low forms with the learned potential PET-MAD and D3(BJ) (104 atoms): 915 s on 16 vCPUs (AMD EPYC).", "r²SCAN+rVV10 relaxation of a molecule in the DFT code, with the learned potential OrbMol-v2 choosing the steps, 2 runs (2 atoms): 12 to 13 s each on 16 vCPUs (AMD EPYC)."]}